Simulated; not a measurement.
{"formula": "V2CoNi", "space_group": "P4/mmm", "property": "magnetic moments under pressure", "method": {"name": "r²SCAN, from cells of slightly less and more volume with the shape and atoms relaxed, at 0 K", "program": "dft", "known_error": "In our tests of r²SCAN on three strongly magnetic metals, the net moment's fall with pressure was within 12% of the measured one in two of them, but three times too small in YFe₂, and in 29 crystals whose d ln m/d ln V was 1 or more, another meta-GGA found no magnetic order in half, and typically differed by a factor of two in the rest."}, "notes": ["The remaining notes are on the crystal's structure and ground state.", "r²SCAN puts the magnetic metals Cr, Fe and Co too low in energy beside many of their compounds, so one that has been made can seem unstable, most of all where that element is among its competing phases.", "r²SCAN can give a metal moments that are too large, or that the real one lacks, and can choose the wrong order."], "values": {"log_moment_slope_with_log_volume": 4.07, "hydrostatic_bulk_modulus_GPa": 205}, "structure": {"cell": {"a": 2.548, "c": 7.164}, "sites": [["V", "2g", 0, 0, 0.2437], ["Co", "1c", 0.5, 0.5, 0], ["Ni", "1d", 0.5, 0.5, 0.5]], "relaxed_in": "r²SCAN", "starting_structure": "a calculated one from the Alexandria database"}, "ground_state": {"method": "r²SCAN", "program": "dft", "energy_above_hull_meV_per_atom": 66, "magnetic_order": "antiferromagnetic"}, "notes_on_the_results": {"notes": ["With 2% less and more volume (steps of 0.02 in ln V), and the shape and atoms relaxed, in the same magnetic order, the pressure changes by +4.28 and −3.93 GPa, which is a bulk modulus of 205 GPa. Each 1% of volume changes a by 0.38% and c by 0.23%.", "The integral of the spin density's size, which is 0.34 μB per atom, changes by −8.50% when squeezed and by +7.78% when stretched, so d ln m/d ln V is 4.07."]}, "run_times": {"this_property": ["r²SCAN relaxation in a fixed cell, 7 runs (8 atoms, 968 k-points, spin-polarised): from 13 s (1 step) to 40 s (3 steps) on 16 vCPUs (Intel Xeon), summing to 2.8 min."]}}